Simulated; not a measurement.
{"material": "Mo(110) on SiO₂(100) (rutile structure)", "family": "metal films on oxides and halides", "design": {"metal": "Mo(110)", "substrate": "r-SiO2(100)"}, "interface": "Mo(110) on SiO₂(100) (rutile structure)", "metal_structure": "bcc", "model": "A clean film on a clean face, at 0 K. It is strained to a common cell with at least six of its atoms to a layer, and never to a smaller one or a multiple of that, even where the two lattices match, so it usually meets the face at many different sites. The work of adhesion is the work to part them, or twice the metal's surface energy if that is less. The contact angle follows from it by the Young–Dupré equation.", "method": "r²SCAN+rVV10 with PAW at 450 eV, in the DFT code. The learned potential PET-MAD searched for the face's reconstruction and the film's placing, and DFT relaxed the lowest that it found, with the ceramic's lower half held and the film's outer layers rigid. There is no dipole correction. Each material's crystal and surface energy, and an insulator's band edges, were calculated once beforehand, and aren't among this design's timed runs.", "check_against_measurements": {"summary": "The work of adhesion was compared with published wetting, mostly read at second hand (Harding 1970, Ogino 1973, Li 1992, Gladkikh 2015, and others). Nearly all is of liquid drops, whose works were divided by 0.78, the median ratio of the liquids' measured tensions to the calculated surface energies. On 46 pairs, changes were 0.73 J/m² off, against 0.84 for predicting none, but changes of substrate alone were no better than predicting none, and Fe, Co and Ni on silica came out about 1 J/m² too low. So the least change is supported only for a change of metal. A single contact angle, fitted to all pairs, does better, at 0.60. Pairs that reacted in the laboratory were left out, though some are allowed here, such as Ti on MgO. The angle was not scored, and the height and the barrier are unchecked. Three pairs that were found later, on Y₂O₃ and BaTiO₃, were missed by 0.4 to 0.6 J/m², and leave those figures nearly as they are. Only 16 of the listed crystals were compared, so the rest are unchecked, as are films of Sb, Bi and compounds.", "properties": {"work of adhesion": {"bar": "missed, with an error in a change of 0.73 J/m² where at most 0.45 was allowed, and 73% of signs right where 80% were needed", "least_change_taken_as_resolved": "0.8 J/m²"}}, "failed": {"a work of adhesion's change between two substrates": "an error in a change of 0.68 J/m², against a bar of 0.45 and 0.60 for predicting no change"}}, "work_of_adhesion_J_per_m2": 0.94, "work_to_part_J_per_m2": 0.94, "work_to_part_before_sides_relax_J_per_m2": 2.68, "work_to_part_by_PET_MAD_J_per_m2": 0.48, "contact_angle_degrees": 136, "metal_surface_energy_J_per_m2": 3.37, "ceramic_surface_energy_mean_of_both_faces_J_per_m2": 1.63, "first_layer_above_highest_ceramic_atom_angstrom": 1.88, "first_layer_to_nearest_ceramic_atom": {"Mo–O": {"least_angstrom": 2.2, "mean_angstrom": 2.44}, "Mo–Si": {"least_angstrom": 2.66, "mean_angstrom": 3.16}}, "in_the_top_angstrom_of_a_cell_of_the_bare_face": "1 O and 1 Si", "area_angstrom2": 66.8, "film_principal_strains": [-0.0044, -0.0392], "angle_as_laid_between_film_shortest_in_plane_bond_and_face_shortest_repeat_degrees": 38.0, "k_mesh": [3, 3, 1], "electron_barrier_with_HSE06_edges_eV": 3.28, "ceramic_HSE06_gap_on_its_mesh_eV": 7.74, "barrier_range_over_the_middle_atoms_eV": 2.26, "barrier_definition": "The bulk's HSE06 conduction edge, lined up on the electrostatic potential at the slab's middle atoms, less the slab's r²SCAN+rVV10 Fermi level. The range is the span of those atoms' line-ups. That span is between single sites of a thin, relaxed slab, and isn't the mean's error. In 173 test designs the innermost atoms alone moved the mean by at most about 0.25 eV.", "bulk_HSE06_and_r2SCAN_edges_seconds_on_16_CPUs": 4, "crystals": ["SiO₂ is indexed in P42/mnm, with a = 4.175 Å, c = 2.668 Å, as DFT relaxed it. It started from the Crystallography Open Database's entry 9005796, which PET-MAD relaxed first."], "structure_relaxed_by_PET_MAD": {"cell_angstrom": [[0.0, -8.004, 0.0], [8.351, -2.668, 0.0], [0.0, 0.0, 27.801]], "elements": ["O", "O", "O", "O", "O", "O", "Si", "Si", "Si", "Si", "Si", "Si", "O", "O", "O", "O", "O", "O", "O", "O", "O", "O", "O", "O", "Si", "Si", "Si", "Si", "Si", "Si", "O", "O", "O", "O", "O", "O", "O", "O", "O", "O", "O", "O", "Si", "Si", "Si", "Si", "Si", "Si", "O", "O", "O", "O", "O", "O", "O", "O", "O", "O", "O", "O", "Si", "Si", "Si", "Si", "Si", "Si", "O", "O", "O", "O", "O", "O", "Mo", "Mo", "Mo", "Mo", "Mo", "Mo", "Mo", "Mo", "Mo", "Mo", "Mo", "Mo", "Mo", "Mo", "Mo", "Mo", "Mo", "Mo", "Mo", "Mo", "Mo", "Mo", "Mo", "Mo", "Mo", "Mo", "Mo", "Mo", "Mo", "Mo", "Mo", "Mo", "Mo", "Mo", "Mo", "Mo", "Mo", "Mo", "Mo", "Mo"], "positions_angstrom": [[0.577, -6.671, 5.5], [0.577, -4.003, 5.5], [4.752, -6.671, 5.5], [0.577, -1.336, 5.5], [4.752, -4.003, 5.5], [4.752, -9.339, 5.5], [4.276, -8.005, 6.406], [4.276, -5.337, 6.406], [0.1, -5.337, 6.406], [4.276, -2.669, 6.406], [0.1, -2.669, 6.406], [0.1, -8.005, 6.406], [3.252, -6.67, 7.15], [3.252, -4.002, 7.15], [7.427, -6.67, 7.15], [3.252, -1.334, 7.15], [7.427, -4.002, 7.15], [7.427, -9.338, 7.15], [1.236, -8.004, 7.694], [1.236, -5.336, 7.694], [5.412, -8.004, 7.694], [1.236, -2.668, 7.694], [5.412, -5.336, 7.694], [5.412, -2.668, 7.694], [2.095, -6.67, 8.477], [2.095, -4.002, 8.477], [6.271, -6.67, 8.477], [2.095, -1.334, 8.477], [6.271, -4.002, 8.477], [6.271, -9.338, 8.477], [2.899, -8.004, 9.29], [2.899, -5.336, 9.29], [7.074, -8.004, 9.29], [2.899, -2.668, 9.29], [7.074, -5.336, 9.29], [7.074, -2.668, 9.29], [0.863, -6.67, 9.802], [0.818, -4.021, 9.806], [4.985, -6.676, 9.829], [0.816, -1.313, 9.813], [5.002, -4.013, 9.808], [4.996, -9.321, 9.829], [4.127, -7.974, 10.61], [4.122, -5.359, 10.586], [-0.037, -5.394, 10.589], [4.191, -2.663, 10.54], [-0.006, -2.673, 10.524], [-0.034, -7.956, 10.597], [3.262, -6.65, 11.436], [3.303, -3.956, 11.329], [7.483, -6.693, 11.353], [3.314, -1.346, 11.382], [7.491, -4.022, 11.376], [7.533, -9.352, 11.375], [1.165, -8.005, 12.039], [1.17, -5.267, 12.021], [5.28, -8.004, 12.035], [1.158, -2.648, 11.893], [5.329, -5.367, 11.939], [5.309, -2.73, 11.993], [2.014, -6.573, 12.929], [2.148, -3.936, 12.541], [6.351, -6.787, 12.581], [2.124, -1.279, 12.575], [6.312, -4.085, 12.559], [5.815, -9.432, 13.158], [2.897, -8.109, 13.586], [2.915, -5.088, 13.502], [6.96, -8.081, 13.574], [2.535, -2.578, 13.614], [6.884, -5.462, 13.512], [6.761, -2.918, 13.71], [2.99, -12.449, 15.589], [1.277, -10.294, 15.624], [7.194, -13.632, 15.625], [5.431, -11.455, 15.648], [3.917, -9.328, 15.277], [2.018, -7.361, 15.483], [0.437, -13.235, 15.554], [7.992, -10.793, 15.552], [6.271, -8.459, 15.623], [4.621, -14.433, 15.758], [2.52, -13.811, 17.781], [0.889, -11.687, 17.784], [6.735, -15.132, 17.828], [5.059, -12.997, 17.812], [3.378, -10.854, 17.78], [1.715, -8.759, 17.769], [0.036, -6.599, 17.759], [7.562, -12.194, 17.788], [5.86, -10.064, 17.774], [4.182, -7.944, 17.775], [2.959, -12.338, 20.078], [1.289, -10.204, 20.078], [7.134, -13.672, 20.078], [5.464, -11.538, 20.078], [3.794, -9.404, 20.078], [2.124, -7.269, 20.078], [0.454, -13.139, 20.078], [7.969, -10.738, 20.078], [6.299, -8.603, 20.078], [4.629, -14.473, 20.078], [2.541, -13.806, 22.301], [0.871, -11.671, 22.301], [6.717, -15.14, 22.301], [5.046, -13.005, 22.301], [3.376, -10.871, 22.301], [1.706, -8.737, 22.301], [0.036, -6.602, 22.301], [7.552, -12.205, 22.301], [5.882, -10.071, 22.301], [4.211, -7.936, 22.301]]}, "structure_relaxed_by_DFT": {"cell_angstrom": [[0.0, -8.004, 0.0], [8.351, -2.668, 0.0], [0.0, 0.0, 27.801]], "elements": ["O", "O", "O", "O", "O", "O", "Si", "Si", "Si", "Si", "Si", "Si", "O", "O", "O", "O", "O", "O", "O", "O", "O", "O", "O", "O", "Si", "Si", "Si", "Si", "Si", "Si", "O", "O", "O", "O", "O", "O", "O", "O", "O", "O", "O", "O", "Si", "Si", "Si", "Si", "Si", "Si", "O", "O", "O", "O", "O", "O", "O", "O", "O", "O", "O", "O", "Si", "Si", "Si", "Si", "Si", "Si", "O", "O", "O", "O", "O", "O", "Mo", "Mo", "Mo", "Mo", "Mo", "Mo", "Mo", "Mo", "Mo", "Mo", "Mo", "Mo", "Mo", "Mo", "Mo", "Mo", "Mo", "Mo", "Mo", "Mo", "Mo", "Mo", "Mo", "Mo", "Mo", "Mo", "Mo", "Mo", "Mo", "Mo", "Mo", "Mo", "Mo", "Mo", "Mo", "Mo", "Mo", "Mo", "Mo", "Mo"], "positions_angstrom": [[0.577, -6.671, 5.5], [0.577, -4.003, 5.5], [4.752, -6.671, 5.5], [0.577, -1.336, 5.5], [4.752, -4.003, 5.5], [4.752, -9.339, 5.5], [4.276, -8.005, 6.406], [4.276, -5.337, 6.406], [0.1, -5.337, 6.406], [4.276, -2.669, 6.406], [0.1, -2.669, 6.406], [0.1, -8.005, 6.406], [3.252, -6.67, 7.15], [3.252, -4.002, 7.15], [7.427, -6.67, 7.15], [3.252, -1.334, 7.15], [7.427, -4.002, 7.15], [7.427, -9.338, 7.15], [1.236, -8.004, 7.694], [1.236, -5.336, 7.694], [5.412, -8.004, 7.694], [1.236, -2.668, 7.694], [5.412, -5.336, 7.694], [5.412, -2.668, 7.694], [2.095, -6.67, 8.477], [2.095, -4.002, 8.477], [6.271, -6.67, 8.477], [2.095, -1.334, 8.477], [6.271, -4.002, 8.477], [6.271, -9.338, 8.477], [2.899, -8.004, 9.29], [2.899, -5.336, 9.29], [7.074, -8.004, 9.29], [2.899, -2.668, 9.29], [7.074, -5.336, 9.29], [7.074, -2.668, 9.29], [0.869, -6.671, 9.771], [0.819, -4.018, 9.783], [4.977, -6.671, 9.795], [0.812, -1.323, 9.786], [4.998, -4.005, 9.78], [4.993, -9.325, 9.8], [4.14, -7.974, 10.612], [4.134, -5.346, 10.589], [-0.015, -5.399, 10.598], [4.201, -2.658, 10.557], [0.001, -2.678, 10.54], [-0.018, -7.962, 10.606], [3.258, -6.639, 11.401], [3.306, -3.952, 11.315], [7.496, -6.705, 11.341], [3.317, -1.343, 11.363], [7.502, -4.028, 11.369], [7.549, -9.355, 11.341], [1.178, -8.007, 11.982], [1.181, -5.265, 11.994], [5.266, -7.996, 11.981], [1.167, -2.649, 11.882], [5.334, -5.366, 11.894], [5.332, -2.733, 11.961], [2.071, -6.573, 12.884], [2.15, -3.934, 12.554], [6.354, -6.837, 12.572], [2.122, -1.263, 12.579], [6.312, -4.109, 12.56], [5.738, -9.477, 13.219], [2.922, -8.062, 13.516], [2.944, -5.098, 13.459], [6.926, -8.168, 13.518], [2.594, -2.564, 13.573], [6.88, -5.501, 13.477], [6.776, -2.937, 13.69], [3.108, -12.455, 15.589], [1.427, -10.31, 15.598], [7.301, -13.681, 15.63], [5.555, -11.464, 15.65], [4.043, -9.358, 15.27], [2.118, -7.368, 15.474], [0.574, -13.269, 15.548], [8.105, -10.833, 15.536], [6.396, -8.484, 15.665], [4.711, -14.44, 15.753], [2.613, -13.822, 17.795], [0.992, -11.698, 17.786], [6.846, -15.148, 17.835], [5.15, -13.017, 17.824], [3.488, -10.879, 17.794], [1.828, -8.767, 17.77], [0.14, -6.62, 17.775], [7.674, -12.221, 17.793], [5.963, -10.081, 17.795], [4.291, -7.951, 17.788], [3.059, -12.356, 20.062], [1.389, -10.222, 20.062], [7.234, -13.69, 20.062], [5.564, -11.555, 20.062], [3.894, -9.421, 20.062], [2.224, -7.287, 20.062], [0.554, -13.156, 20.062], [8.069, -10.755, 20.062], [6.399, -8.621, 20.062], [4.729, -14.49, 20.062], [2.641, -13.823, 22.285], [0.971, -11.689, 22.285], [6.817, -15.157, 22.285], [5.146, -13.023, 22.285], [3.476, -10.888, 22.285], [1.806, -8.754, 22.285], [0.136, -6.62, 22.285], [7.652, -12.222, 22.285], [5.982, -10.088, 22.285], [4.311, -7.954, 22.285]]}, "run_times": ["search of a film's placings with PET-MAD (112 atoms): 140 s on 16 vCPUs (AMD EPYC).", "r²SCAN+rVV10 relaxation of a slab, 5 runs (40 to 112 atoms): 24 to 380 s each on 16 vCPUs (AMD EPYC, Intel Xeon).", "r²SCAN+rVV10 levels of a slab (112 atoms): 68 s on 16 vCPUs (Intel Xeon)."]}